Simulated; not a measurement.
{"material": "amorphous Ga₁₇Ge₁₄Se₅₇Te₁₂", "nominal_atomic_percent": {"Ga": 17.0, "Ge": 14.0, "Se": 57.0, "Te": 12.0}, "how_its_cells_were_made": "A learned potential (a NEP) cooled 6 melts of about 100 atoms (starting temperature 1200 K) at 0.7 K/ps, under 0.3 GPa, and another, PET-MAD, annealed them. VASP, in r²SCAN+rVV10 without spin, then relaxed each glass's atoms and volume at 0 K. The melts were cooled under a load, which was chosen to bring six trial glasses near their measured densities. So fast a quench leaves more disorder than a real glass has, and the composition may really crystallise or unmix.", "cell": "Number 6 of 6. One cell's values scatter about the glass's.", "atoms_in_the_cell": {"Ga": 18, "Ge": 14, "Se": 58, "Te": 12}, "structure": {"method": "A learned potential's quench, last relaxed in r²SCAN+rVV10 by our DFT code.", "cubic_cell_side_angstrom": 14.543, "positions_angstrom": {"Ga": [[6.65, 12.33, 5.45], [0.11, 10.66, 9.7], [6.56, 13.81, 2.52], [4.03, 10.34, 5.35], [10.27, 2.34, 12.02], [13.85, 7.53, 4.07], [10.24, 7.36, 10.54], [4.69, 4.98, 11.65], [8.73, 0.92, 0.16], [9.32, 11.66, 0.17], [0.01, 4.9, 2.63], [14.5, 2.59, 5.99], [2.96, 2.24, 11.56], [12.54, 3.82, 9.09], [2.34, 5.5, 5.67], [1.74, 14.48, 0.17], [2.32, 3.82, 14.25], [6.83, 7.61, 9.84]], "Ge": [[3.24, 8.37, 10.94], [1.21, 8.89, 7.38], [11.42, 1.2, 7.13], [12.03, 9.92, 2.03], [0.4, 0.23, 3.56], [7.54, 9.68, 6.65], [13.48, 12.53, 1.08], [6.95, 1.67, 11.76], [11.15, 10.2, 11.49], [2.65, 13.47, 11.11], [4.23, 6.92, 14.49], [7.77, 2.53, 3.29], [3.03, 7.99, 3.07], [12.15, 4.86, 12.21]], "Se": [[13.84, 14.46, 14.37], [9.9, 13.99, 6.92], [12.37, 6.08, 10.1], [3.54, 9.16, 7.38], [2.26, 4.56, 11.92], [4.45, 6.59, 9.83], [2.19, 1.01, 2.27], [12.96, 9.72, 4.2], [12.47, 5.7, 3.41], [0.76, 0.34, 5.86], [5.76, 1.54, 2.68], [1.37, 0.83, 10.58], [4.25, 12.87, 5.03], [8.21, 2.54, 5.66], [6.44, 7.82, 7.49], [14.47, 3.8, 0.42], [2.1, 11.95, 9.38], [4.82, 13.88, 10.04], [8.25, 13.3, 4.08], [8.41, 5.91, 10.26], [12.89, 1.34, 3.01], [0.35, 6.87, 6.28], [13.12, 11.59, 11.25], [7.49, 13.32, 0.29], [7.21, 11.76, 7.71], [2.46, 7.85, 13.12], [10.08, 4.46, 13.18], [13.96, 10.39, 7.41], [0.15, 3.4, 8.2], [4.65, 8.66, 1.47], [7.19, 2.59, 13.89], [1.37, 3.74, 4.27], [10.35, 9.48, 9.38], [4.54, 12.47, 2.7], [11.16, 8.17, 12.69], [12.69, 2.7, 11.3], [0.9, 7.2, 2.21], [6.76, 9.36, 11.44], [5.15, 2.84, 10.55], [3.57, 5.06, 1.25], [0.17, 12.48, 3.07], [10.64, 3.35, 7.78], [7.94, 4.87, 2.71], [6.3, 9.95, 4.56], [13.66, 10.28, 0.29], [1.02, 8.27, 9.84], [4.12, 6.55, 4.53], [9.68, 11.83, 12.37], [6.18, 13.94, 11.94], [3.35, 1.67, 13.87], [11.12, 12.2, 1.92], [10.61, 0.45, 13.38], [9.65, 1.62, 2.23], [12.21, 2.39, 5.04], [8.71, 1.99, 10.24], [12.95, 0.29, 8.71], [2.15, 9.94, 3.98], [8.29, 9.77, 1.21]], "Te": [[9.93, 9.35, 5.69], [13.74, 6.05, 13.84], [7.51, 6.09, 4.89], [6.34, 6.09, 13.3], [2.79, 12.41, 13.48], [9.95, 6.65, 6.07], [4.04, 1.85, 6.15], [11.3, 12.83, 8.84], [6.53, 1.1, 6.89], [10.16, 8.15, 1.68], [4.65, 10.53, 10.58], [3.69, 4.23, 7.53]]}}, "density": {"method": "The volume that VASP's r²SCAN+rVV10 gave after the learned potential's quench.", "known_error": "It was about 4% under the measured density in 32 chalcogenide glasses and films.", "g_per_cm3": 4.53}, "thermal_conductivity": {"method": "Calculated by the harmonic theory of Allen and Feldman, in r²SCAN+rVV10 without spin, by our plane-wave PAW DFT code. That relaxed the cell's atoms again at its volume, to 0.003 eV/Å, and found its force constants by perturbation theory, at 420 eV and Γ. They were interpolated to 4×4×4 wavevectors. The long-ranged forces of the Born charges are left out in this cell, where the filled and empty levels at that k-point, which may be a defect's, lie within 0.5 eV, and the levels there are smeared by 0.05 eV. A mode's diffusivity sums its couplings to the others by the heat flux, and we gave that sum's delta function a Gaussian's standard deviation of 0.39 meV, which is four spacings of the lower half of the modes. The modes have Bose–Einstein statistics, and the structure is frozen at every temperature. Anharmonicity, the long free paths of sound waves, any electrons' heat and a film's interfaces are left out.", "known_error": "It usually reads low, and it failed its check on changes. For about 35 chalcogenide glasses and films at room temperature, it gave a median of about 0.75 of the measured value, and 0.6 to 1.15 for eight in ten. Most bulk selenides read about 0.7, as did Ge₂Sb₂Te₅, the best-measured film, while one laboratory's films and two Te-rich glasses mostly read high. It followed the changes among bulk Ge–Ga–Se glasses, but among like tellurides it did worse than assuming none. Other temperatures are unchecked, and many such glasses soften or crystallise below 600 K.", "at_300_k_w_per_m_k": 0.146, "along_x_y_and_z_at_300_k_w_per_m_k": [0.133, 0.157, 0.147], "by_temperature_w_per_m_k": {"100 K": 0.131, "150 K": 0.139, "200 K": 0.143, "250 K": 0.145, "300 K": 0.146, "400 K": 0.147, "500 K": 0.147, "600 K": 0.147}}, "run_times": ["r²SCAN+rVV10 relaxation, perturbation theory and Allen–Feldman sums in our DFT code (102 atoms): 3,483 s on 16 vCPUs (AMD EPYC)."]}